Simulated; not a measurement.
{"formula": "BaAgSe2", "space_group": "P4/mmm", "property": "relaxed structure and formation energy", "method": {"name": "r²SCAN+rVV10", "program": "dft"}, "notes": ["A learned potential took the relaxation's first steps, and DFT finished it. No distortion of lower symmetry was looked for, except any that an order of spins or orbitals brings, so the crystal may be unstable against one.", "The hull is built from a list of measured and predicted phases of these elements, in the same method. Most of those were relaxed by a learned potential and then loosely by DFT, which in a few left the potential's cell as it was.", "In our tests the cohesive energies of 22 transition metals missed by 0.4 eV per atom on average, and a compound carries its elements' errors in proportion.", "The states at the Fermi level are averaged over about 0.1 eV.", "The formation energy is relative to fcc Ag, bcc Ba and trigonal Se.", "Our list of phases has no other structure of this formula, so none was compared."], "structure": {"cell": {"a": 5.186, "c": 4.306}, "sites": [["Ag", "1a", 0, 0, 0], ["Ba", "1d", 0.5, 0.5, 0.5], ["Se", "2f", 0, 0.5, 0]], "relaxed_in": "r²SCAN+rVV10", "before_relaxation": {"source": "a calculated one from the Alexandria database", "space_group": "P4mm", "cell": {"a": 5.254, "c": 4.414}, "sites": [["Ag", "1a", 0, 0, 0], ["Ba", "1b", 0.5, 0.5, 0.4575], ["Se", "2c", 0.5, 0, 0.9609]]}}, "values": {"formation_energy_eV_per_atom": -1.197, "energy_above_hull_meV_per_atom": 74, "cohesive_energy_eV_per_atom": 3.9, "band_gap_eV": 0.0, "states_at_fermi_level_per_eV_per_atom": 0.3, "unenhanced_sommerfeld_coefficient_mJ_per_K2_per_mol_of_atoms": 0.7, "density_g_per_cm3": 5.78, "volume_Å3_per_atom": 28.95, "magnetic_order": "none", "dimensions_of_bonding": 3, "is_polar": false, "nearest_neighbours_Å": {"Ag–Se": 2.59, "Ba–Se": 3.37}, "neighbours": {"Ag": "4 Se at 2.59 Å [AgSe₄ square]", "Ba": "8 Se at 3.37 Å [BaSe₈ cube]", "Se": "2 Ag at 2.59 Å (180° apart) and 4 Ba at 3.37 Å"}, "lowest_mixture_of_other_formulas": [{"formula": "BaAg2Se2", "space_group": "Pnma", "share_of_atoms": 0.625, "formation_energy_eV_per_atom": -1.047, "structure_is_by_analogy": true}, {"formula": "BaSe3", "space_group": "P-42_1m", "share_of_atoms": 0.25, "formation_energy_eV_per_atom": -1.266, "structure_is_from": "the Materials Project"}, {"formula": "BaSe", "space_group": "Fm-3m", "share_of_atoms": 0.125, "formation_energy_eV_per_atom": -2.395, "structure_is_from": "the Materials Project"}], "energy_above_that_mixture_meV_per_atom": 74}, "notes_on_the_results": {"notes": ["The crystal's relaxation began in space group P4mm with 4 atoms in the primitive cell, and ended within 0.03 Å of the higher symmetry of space group P4/mmm.", "Through its 4 Se, Ag shares edges with 8 Ba, and corners with 4 Ag (Ag–Se–Ag 180°). Through its 8 Se, Ba shares faces with 2 Ba, edges with 8 Ag and 4 Ba, and corners with 8 Ba.", "No lower state came from starting with parallel spins."], "on_the_method": {"known_error": "On compounds with a large volume per atom in our tests, it missed measured formation enthalpies by 0.06 eV per atom and volumes by 1.7% on average. Its competing phases and elements may have used any of our builds. Put on one zero, their energies agreed within 0.13 meV per atom in nine of ten, but about one magnetic run in fifty ended in another state."}}, "run_times": {"relaxation_and_ground_state": ["The learned potential PET-MAD, first guess at the structure, which DFT may not use (4 atoms): 9 s on 4 vCPUs (AMD EPYC).", "r²SCAN+rVV10 single point, 4 runs (4 atoms): from 7 s (256 k-points, light settings) to 13 s (256 k-points, spin-polarised, light settings) on 4 vCPUs (Intel Xeon), summing to 39 s.", "r²SCAN+rVV10 relaxation, 3 runs (4 atoms): from 10 s (300 k-points, spin-polarised, 5 steps) to 14 s (1,782 k-points, 7 steps) on 16 vCPUs, summing to 35 s.", "r²SCAN+rVV10 relaxation (4 atoms, 300 k-points, 9 steps): 28 s on 4 vCPUs (Intel Xeon).", "r²SCAN+rVV10 single point with band energies (4 atoms, 384 k-points, bands at 193 k-points): 20 s on 4 vCPUs (Intel Xeon).", "Together these used 16 vCPU-minutes."]}}